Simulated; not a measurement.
{"property": "core-level binding energies and their shifts (XPS)", "surface": "Si(100)-(2×1), with one OH and one H on each dimer, and every OH on the same side of the row", "species": "SiMe3(NHSiMe3) (hexamethyldisilazane), adsorbed whole. No atom of it is within bonding distance of the surface. It donates 1 hydrogen bond and accepts 1 hydrogen bond.", "structure_from": "r²SCAN+rVV10 in our DFT code relaxed it, after a search with a learned potential. It's the lowest structure found in which the adsorbate stays whole, and its reactions, which may lead lower, weren't searched for. In that functional it lies at -0.86 eV from the clean slab and the free adsorbate.", "series": ["Core levels after adsorption of trimethylsilyl compounds, Me3SiX, on Si(100)-(2×1), with one OH and one H on each dimer, and every OH on the same side of the row, changing the group X", "Core levels after adsorption of SiMe3(NHSiMe3) on the hydroxylated (100) faces of Si and Ge, changing the share of Ge", "Core levels after adsorption of SiMe3(NHSiMe3) on Si(100), changing how the surface is ended"], "slab": "The slab was cut from the bulk crystal, with 7 atomic layers and an H-capped back. The lowest 2 layers and their H are held. The best arrangements from annealing with the learned potential PET-MAD-S were at most 0.01 eV lower in DFT. Here its cell has 58 Si, 43 H, 4 O, 6 C and N in all, on 1.18 nm², which makes 0.85 of the added species per nm². The clean face is metastable, as a rearranged form of a slab of 84 atoms lies about 0.8 eV lower in r²SCAN+rVV10.", "definition": "A binding energy is the energy that takes one electron out of that atom's core shell, with the other electrons relaxed and the nuclei held, as in the main line of an X-ray photoelectron spectrum (XPS). It counts from the clean face's vacuum level, with the substrate's own lines held where they are on the clean face, as spectra are aligned in practice. A measured spectrum counts from the sample's Fermi level, and so lies several eV lower, so it's the distances between the lines here, the substrate's included, that compare with one. A shift is this line less the other, so that a positive one is a higher binding energy. Its initial-state part is the change in the depth of the shell's Kohn–Sham level without a hole, and its final-state part is the rest, which is negative where the hole is better screened. Satellites, multiplets and vibrations are left out.", "method": "Plane-wave PAW DFT in VASP 6.6.1, in r²SCAN, HSE06 and PBEsol, all on that one structure, with a cutoff of 450 eV, real-space projectors, Gaussian smearing of 0.05 eV, a shifted 2×2 mesh, and the Coulomb kernel cut off across the vacuum. The PAW files are Si_GW, H, O, C and N_GW. Each energy is the difference of two self-consistent total energies, with and without the hole (ΔSCF). The hole is spherical and has no spin, and the rest of the core is frozen. The runs have no spin. The electron leaves the slab. Our own classical correction turns the thin slab, with a hole in every cell, into a thick solid with one hole. It treats the hole as a charge in a layered dielectric (after Komsa and Pasquarello, Phys. Rev. Lett. 110, 095505, 2013), whose permittivity is the slab's own answer to a field in r²SCAN. With a hole the bands' fillings are held, with few or no empty bands, so VASP's warnings of too few bands and of their order are expected. The energy is minimised until a step gains under 3 meV, or for at most 16 steps (twice, if those still gain over 30), in PBEsol from the ground state's orbitals, and then in each other functional from the last one's. That aims at the state which grows out of the ground state, though where the hole pulls an empty level down, electrons can drift into it. HSE06 took one point of that mesh, plus r²SCAN's change from there to the whole mesh. Charges are Bader's, from critic2, and count the hole's own. They're only a rough guide to a shift, since a hole makes its atom's basin swell, and the border between two atoms of one element moves easily. So a species' gain of Bader electrons overstates what the hole draws from the slab, most of all where its atom is bonded to the surface. A bond here is a distance within about 0.4 Å of the sum of two covalent radii.", "scale": "The calculation gives only differences, so each functional is made to match one measured line of each element, which no shift depends on: Si 2p3/2 at 107.1 eV in SiH4 gas (our estimate from the 107.3 eV that Ozaki et al., 2016 give for Si 2p, which we take for the doublet's centre); N 1s at 405.52 eV in NH3 gas (as given by Jana and Herbert, 2023); C 1s at 290.84 eV in CH4 gas (as given by Wang and Chong, 2025).", "known_errors": "Our lab check was on bare and ended faces of Si, Ge, diamond and SiC, small organic molecules on Si and Ge, and bare III–V faces. r²SCAN missed 31 measured shifts between two lines of one element in one sample by 0.12 eV on average, or 25% of their mean size (HSE06 by 0.12 eV and PBEsol by 0.14 eV), and by 0.6 at most, and had the right sign in 24 of the 25 of 0.2 eV or more. It missed 6 distances between lines of unlike elements by 0.17 eV on average, or 0.06% (HSE06 by 0.16 eV and PBEsol by 0.24 eV), and by 0.3 at most. In a change of those from one species or surface to another it missed by 0.23 eV, or 25% of the changes' mean size. That met our own marks. It had no case like this one, with such a species on this sort of substrate, so these values' errors may be larger. On the molecules by which we chose the PAW files, r²SCAN's shifts differed on average from those of all-electron PySCF, whose whole core relaxes, by 0.18 eV for Si (7%; 6 molecules; 0.11 eV in the final-state part alone), 0.04 eV for N (1%; 8 molecules; 0.02 eV in the final-state part alone) and 0.05 eV for C (1%; 10 molecules; 0.03 eV in the final-state part alone). In tests on a few insulators and semiconductors, a line moved by 0.03 eV on average and 0.16 at most with the holes twice as far apart, at the same coverage (21 holes, in PBEsol); by 0.03 eV on average and 0.10 at most with a thicker slab (9 holes, in PBEsol); by 0.01 eV on average and 0.08 at most with a finer k-mesh (15 holes, in PBEsol); by 0.03 eV on average and 0.13 at most with a cutoff of 600 eV and exact projectors (9 holes, in r²SCAN). No shift of a surface species from a free molecule was checked against measurements, and such a one also has the error of the face's vacuum level. The lines are for this coverage, and include the field of the species in the other cells. In three PBEsol tests outside metals, a quarter of the coverage moved a line by 0.14 to 0.37 eV, or 14 to 27% of the species' change to the vacuum level. A line also depends on its structure: bonds 0.02 Å shorter moved one molecule's Hf 4f by 0.22 eV.", "substrate": {"about": "Its own lines are of a hole on one atom near the clean slab's middle, which is only 6 Å under its outermost atoms, moved by their initial-state shifts to the mean of that element's atoms there.", "binding_energy_eV": {"Si 2p3/2": {"r²SCAN": 103.57, "HSE06": 103.68, "PBEsol": 103.71}}, "standard_deviation_of_those_atoms'_levels_in_r²SCAN_eV": {"Si": 0.15}, "electronic_permittivity_in_the_slab's_middle_in_r²SCAN": 11.2, "change_of_the_vacuum_level_from_the_clean_face's_in_r²SCAN_eV": -0.2}, "lines": [{"line": "Si 2p3/2", "atom": "Si1", "which_is": "Si in SiMe3(NHSiMe3) (which has no bond to the surface), bonded to N and 3 C", "atoms_like_it_with_itself": 2, "bond_lengths_ang": {"N": [1.76], "C": [1.86, 1.87, 1.87]}, "height_over_the_clean_face's_outermost_heavy_atom_ang": 2.5, "binding_energy_eV": {"r²SCAN": 105.09, "HSE06": 105.1, "PBEsol": 105.04}, "shifts": [{"from": "the substrate's own line", "eV": {"r²SCAN": 1.51, "HSE06": 1.42, "PBEsol": 1.33}, "initial-state_part_in_r²SCAN_eV": -0.39, "final-state_part_in_r²SCAN_eV": 1.9}, {"from": "free SiMe3(NHSiMe3)'s Si bonded to N and 3 C", "eV": {"r²SCAN": -0.81, "HSE06": -0.81, "PBEsol": -0.85}, "initial-state_part_in_r²SCAN_eV": 0.28, "final-state_part_in_r²SCAN_eV": -1.09}], "in_r²SCAN": {"bader_charge_without_and_with_the_hole_e": [2.86, 2.09], "species'_gain_of_bader_electrons_with_the_hole": 0.07, "range_of_the_like_atoms'_initial-state_shifts_from_this_one_eV": [0.0, 0.07], "correction_for_the_hole's_images_already_included_eV": 3.38}}, {"line": "N 1s", "atom": "N2", "which_is": "N in SiMe3(NHSiMe3) (which has no bond to the surface), bonded to H and 2 Si", "atoms_like_it_with_itself": 1, "bond_lengths_ang": {"H": [1.02], "Si": [1.76, 1.76]}, "hydrogen_bonds": ["accepted from O, 1.79 Å from the H", "donated to O, 2.22 Å from the H"], "height_over_the_clean_face's_outermost_heavy_atom_ang": 2.0, "binding_energy_eV": {"r²SCAN": 402.37, "HSE06": 402.38, "PBEsol": 402.43}, "shifts": [{"from": "free SiMe3(NHSiMe3)'s N bonded to H and 2 Si", "eV": {"r²SCAN": -0.74, "HSE06": -0.74, "PBEsol": -0.76}, "initial-state_part_in_r²SCAN_eV": 0.53, "final-state_part_in_r²SCAN_eV": -1.27}], "in_r²SCAN": {"bader_charge_without_and_with_the_hole_e": [-1.97, -1.55], "species'_gain_of_bader_electrons_with_the_hole": 0.1, "correction_for_the_hole's_images_already_included_eV": 3.34}}, {"line": "C 1s", "atom": "C3", "which_is": "C in SiMe3(NHSiMe3) (which has no bond to the surface), bonded to 3 H and Si", "atoms_like_it_with_itself": 6, "bond_lengths_ang": {"H": [1.09, 1.09, 1.09], "Si": [1.87]}, "height_over_the_clean_face's_outermost_heavy_atom_ang": 3.9, "binding_energy_eV": {"r²SCAN": 288.91, "HSE06": 288.93, "PBEsol": 288.93}, "shifts": [{"from": "free SiMe3(NHSiMe3)'s C bonded to 3 H and Si (the one at 289.50 eV in r²SCAN, 1.87 Å from its heavy neighbour)", "eV": {"PBEsol": -0.63}, "initial-state_part_in_r²SCAN_eV": 0.3, "final-state_part_in_r²SCAN_eV": -0.89}], "in_r²SCAN": {"bader_charge_without_and_with_the_hole_e": [-0.68, -1.38], "species'_gain_of_bader_electrons_with_the_hole": 0.06, "range_of_the_like_atoms'_initial-state_shifts_from_this_one_eV": [-0.24, 0.07], "correction_for_the_hole's_images_already_included_eV": 3.57}}], "agreement_of_the_functionals": {"shifts_whose_sign_they_agree_on": 4, "shifts_whose_sign_they_disagree_on": 0, "their_mean_span": "0.07 eV, or 8% of the shifts' mean size"}, "clean_face's_top_atoms'_binding_energies_in_r²SCAN_eV": ["Si bonded to O and 3 Si, 1.5 Å deep: 104.55", "Si bonded to H and 3 Si, 1.5 Å deep: 103.77", "Si bonded to 4 Si, 2.8 Å deep: 103.48"], "structure": {"about": "In Å, with z along the outward normal. The atoms with lines are numbered, and the rest of the species and the slab's nearest atoms follow.", "cell_ang": [[10.872, 0.0, 0.0], [0.0, 10.872, 0.0], [0.0, 0.0, 26.0]], "atoms": ["Si1 0.00 0.00 0.00", "N2 1.21 -1.16 -0.52", "C3 0.63 1.13 1.35", "Si 1.84 -2.52 0.40", "C 0.72 -4.00 0.16", "H 0.67 -4.31 -0.89", "H 1.07 -4.85 0.75", "H -0.31 -3.78 0.49", "C 3.55 -2.88 -0.24", "H 3.55 -3.08 -1.31", "H 3.98 -3.75 0.25", "H 4.22 -2.03 -0.06", "C 1.93 -2.15 2.23", "H 0.95 -1.93 2.66", "H 2.58 -1.29 2.43", "H 2.34 -3.01 2.77", "C -0.43 1.03 -1.49", "C -1.49 -0.96 0.61", "H 0.46 1.56 -1.85", "H -1.19 1.77 -1.26", "H -0.80 0.40 -2.30", "H -1.88 -1.60 -0.19", "H -1.26 -1.59 1.47", "H -2.28 -0.27 0.90", "H -0.10 1.91 1.57", "H 1.56 1.62 1.04", "H 0.84 0.59 2.28", "H 1.93 -0.69 -1.06", "H 0.24 -1.91 -1.82", "O 2.78 0.79 -2.47", "H 2.38 -4.57 -2.70", "H -3.16 -9.95 -2.66", "H -0.30 -7.11 -2.66", "H 5.17 -1.76 -2.69", "O -0.37 -2.27 -2.52", "H 3.35 1.52 -2.18", "H -2.20 -3.91 -2.18", "Si -3.44 -9.56 -4.08", "Si 2.02 -4.15 -4.09", "Si 3.08 0.31 -4.05", "Si 4.77 -1.42 -4.09", "Si 0.26 -2.48 -4.04", "Si -0.69 -6.81 -4.07", "Si -1.62 -8.63 -5.24"]}, "run_times": ["the ground state of a slab in VASP, in PBEsol and then r²SCAN, with its answer to a field (112 atoms): 866 s on 16 vCPUs (AMD EPYC).", "the ground state of a slab in VASP, in PBEsol and then r²SCAN and then HSE06 (112 atoms): 867 s on 16 vCPUs (AMD EPYC).", "a core hole of a slab in VASP, in PBEsol and then r²SCAN, 3 runs (112 atoms): 303 to 369 s each on 16 vCPUs (AMD EPYC, Intel Xeon).", "a core hole of a slab in VASP, in PBEsol and then r²SCAN and then HSE06, 3 runs (112 atoms): 407 to 898 s each on 16 vCPUs (AMD EPYC, Intel Xeon)."]}